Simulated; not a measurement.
{"formula": "Na2Ga2GeO6", "space_group": "C2/m", "property": "point defect", "of": {"defect": "Ge on Ga's site"}, "method": {"name": "r²SCAN supercell at one k-point, searched from several starting structures in PBEsol, corrected for its size, and set against HSE06's band edges", "program": "VASP 6.6.1, with our DFT code for the band edges and the permittivity, and pydefect 0.10.1 for the correction"}, "notes": ["Charges from +1 to −1 were calculated, in a supercell of 88 atoms whose images lie 10.1 Å apart. There, at one mean-value k-point, away from Γ, VASP relaxed eleven defect structures with PBEsol, and then, with r²SCAN, the best at each charge that the defect held. A relaxation stops, often at its first step in the second functional, once it is predicted to gain under 4 meV more in the first or 8 meV in the second, and that gain is counted. One that runs out of steps may have up to 50 meV left. The size correction (after Kumagai and Oba) uses a static permittivity of 5.2 to 11.1 by axis.", "The remaining notes are on the crystal's structure and ground state.", "The gap in r²SCAN is typically 20 to 30% too narrow, by our tests."], "caution": "Some of these results are doubtful; see the notes after them.", "structure": {"cell": {"a": 5.074, "b": 8.725, "c": 5.719, "beta": 107.57}, "sites": [["Na", "4g", 0, 0.1696, 0], ["Ga", "4h", 0, 0.3344, 0.5], ["Ge", "2c", 0, 0, 0.5], ["O", "4i", 0.254, 0, 0.3145], ["O", "8j", 0.222, 0.1626, 0.6887]], "relaxed_in": "r²SCAN", "starting_structure": "a calculated one from the Alexandria database"}, "values": {"host_band_gap_eV": 5.15, "stable_charges": [1, 0], "further_charges_may_be_stable": true, "transition_levels": [{"charges": "+1/0", "above_valence_band_eV": null, "below_conduction_band_eV": null}], "formation_energy_with_fermi_level_at_valence_band_top_eV": {"+1": -3.02, "0": null, "-1": 7.0}, "formation_energy_with_fermi_level_in_mid_gap_eV": -0.45, "growth_for_these_energies": {"favours_the_defect": "most", "chemical_potentials_from_elements_at_0_K_eV": {"Ge": 0.0, "Ga": -0.97}, "in_equilibrium_with": ["the phases into which the crystal would decompose, in its place", "elemental Ge", "solid NaGaO₂ from the Materials Project", "solid NaGaGeO₄ (structure by analogy)", "solid Na₂GeO₃ from the Materials Project"]}, "opposite_growth": {"chemical_potentials_from_elements_at_0_K_eV": {"Ge": -3.5, "Ga": -3.57}, "in_equilibrium_with": ["the phases into which the crystal would decompose, in its place", "O₂ gas at 1000 K and 1 bar", "solid NaGaO₂ from the Materials Project", "solid NaGaGeO₄ (structure by analogy)", "solid Ga₂O₃ from the Materials Project"], "adds_to_formation_energy_eV": 0.9}, "unpaired_electrons": {"+1": 0, "0": 1}}, "ground_state": {"method": "r²SCAN", "program": "our DFT code", "energy_above_hull_meV_per_atom": 12, "magnetic_order": "none"}, "notes_on_the_results": {"notes": ["Aligned by the mean electrostatic potential, HSE06's valence-band top lies 0.80 eV below r²SCAN's, and its conduction-band bottom 0.28 eV above r²SCAN's, whose gap is 4.07 eV with the supercell's settings. Unless it is said below, a deep level stays put while those edges move, so its depth changes by that edge's shift.", "It isn't known whether the defect can turn negative.", "At a charge of +1, it has 6 O at 1.91 to 1.94 Å, where Ga had 6 O at 1.99 to 2.02 Å. At a charge of 0 the defect has the localised electron. 37% of its orbital is on one Ge, with 54% in all on six O nearby. The Ge's 6 bonds to O, of 1.91 to 1.94 Å, lengthen by between 0.12 and 0.16 Å.", "These energies put the crystal 12 meV per atom above its competing phases of other formulas, which is within the functional's error, so it is taken as level with them, which narrows the chemical potentials' range or fixes them.", "The following capture's numbers are only for information, and aren't settled, since the energy of one of its two charges isn't. At a charge of 0 the defect can capture a hole from the valence-band top, which frees 4.54 eV. The atoms then move, by 1.6 amu^½ Å in mass-weighted distance, and give 1.72 eV to phonons, so the emission peaks at 2.82 eV. Of that relaxation, 0.43 eV is the correction for the cell's size, mostly for the ions' polarisation beyond it. The motion and its forces are only those within the cell. By the forces that set off that motion, the phonons' mean energy is 66 meV, and so the Huang–Rhys factor is 26. That makes the band 0.79 eV wide at half its height in the cold, and 0.86 eV at 300 K. The two states' parabolas cross 1.2 eV up, which is the classical barrier to capture without light. Any error in HSE06's gap passes into these energies.", "At a charge of 0 the electron is loosely trapped. In our tests such ones came out up to 1.1 eV deeper than in HSE06, so that charge's energy and levels aren't settled.", "These numbers aren't settled, and are only for information. With the Fermi level at the valence-band top, the formation energy came out at 1.52 eV at a charge of 0. A localised carrier's energy is from an orbital of the distorted cell without it, and moves with its band edge from r²SCAN to HSE06. Counted from the valence-band top, the runs put the level (+1/0) at 4.54 eV.", "O₂ is taken as no richer than at 1000 K and 1 bar, and all else is at 0 K. With the Fermi level less than 3.02 eV above the valence-band top its energy is below zero, so it would form until it had pushed the Fermi level back.", "Only the nearest neighbours are listed, so longer bonds may be left out. HSE06 often makes so wide a gap too narrow, by a few tenths of an eV or, in the widest, by over 2 eV, so levels may lie further from one edge or both than is given, and one just inside the true gap may be missed. The edges' error also passes into the formation energies of charged states, and of those with a shallow or localised carrier."], "on_the_method": {"known_error": "This sort of defect wasn't checked systematically, but donors' levels deeper than 0.1 eV were 0.4 eV from measured ones on average, and anion vacancies' 0.6 eV; formation energies were 0.5 eV off for Schottky and Frenkel pairs, nearly all in halides, and a like calculation of neutral oxygen vacancies was 0.8 eV off."}}, "run_times": {"this_property": ["Our DFT code, r²SCAN single point (11 atoms, 84 k-points): 10 s on 4 vCPUs (Intel Xeon).", "Our DFT code, HSE06 single point with band energies (11 atoms, 45 k-points, bands at 3 k-points): 18 s on 16 vCPUs (AMD EPYC).", "Our DFT code, r²SCAN single point with band energies (11 atoms, 180 k-points, bands at 4 k-points): 20 s on 4 vCPUs (Intel Xeon).", "Our DFT code, r²SCAN DFPT Γ-point phonons, permittivity and Born charges with their ground state (11 atoms, 84 k-points, further k-points of its own for the field's response): 32 s on 16 vCPUs (Intel Xeon).", "pydefect, finite-size charge corrections, 15 runs: 2 to 4 s each on 4 vCPUs (Intel Xeon), summing to 45 s.", "Its runs, timed or not, include those on the perfect crystal, and any on an element, but not those behind its hull of competing phases."]}}